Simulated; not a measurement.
{"formula": "Sc2Cr2O7", "space_group": "C2/m", "property": "effective masses", "method": {"name": "r²SCAN+U without spin–orbit coupling or phonons, as the bare bands' conductivity masses, averaged over each edge's carriers at 300 K", "program": "The DFT code and BoltzTraP2 26.3.1"}, "notes": ["A carrier's mass is the harmonic mean over directions.", "The distance to the next band is the least at one k-point, among the states within 0.1 eV of the edge.", "The masses are averaged over magnetic domains.", "The moments are held in their order, which a real crystal may have lost at 300 K. Another order, even of nearly the same energy, can halve or double a heavy mass.", "These masses can depend strongly on the U, and with the same U two codes differed by a quarter in one of our tests. Real carriers in such a crystal may hop as small polarons, which are left out.", "The remaining notes are on the crystal's structure and ground state.", "In our tests on oxides, the gap in r²SCAN with a U missed measured ones by 0.5 eV on average, and was about as often too wide as too narrow.", "r²SCAN+U can choose the wrong magnetic order, or give one to a crystal that really has none."], "caution": "Some of these results are doubtful; see the notes after them.", "structure": {"cell": {"a": 6.26, "b": 8.903, "c": 5.022, "beta": 100.47}, "sites": [["Sc", "4g", 0, 0.3115, 0], ["Cr", "4i", 0.2535, 0, 0.3944], ["O", "2c", 0, 0, 0.5], ["O", "4i", 0.4302, 0, 0.7264], ["O", "8j", 0.2291, 0.1686, 0.2021]], "relaxed_in": "r²SCAN+U (U = 1 eV on Cr)", "starting_structure": "a calculated one from the Alexandria database"}, "values": {"electron_mass_mₑ": 4.2, "electron_masses_by_direction_mₑ": {"along b": 2.3, "at 2° from the normal to the ab plane": 5.6, "at 2° from a": 11}, "electron_density_of_states_mass_mₑ": 8.2, "effective_density_of_conduction_states_at_300_K_per_cm3": 5.9e+20, "distance_to_the_next_conduction_band_of_its_spin_eV": 0.02, "hole_mass_mₑ": 10, "hole_masses_by_direction_mₑ": {"at 9° from [10−1]": 6.1, "along b": 14, "at 22° from [101]": 17}, "hole_density_of_states_mass_mₑ": 14, "effective_density_of_valence_states_at_300_K_per_cm3": 1.3e+21, "distance_to_the_next_valence_band_of_its_spin_eV": 0.0}, "ground_state": {"method": "r²SCAN+U", "program": "dft", "energy_above_hull_meV_per_atom": 71, "magnetic_order": "antiferromagnetic"}, "notes_on_the_results": {"notes": ["The gap of these bands, 1.88 eV, is well under HSE06's, 3.44, but HSE06 can overstate the gaps of such compounds, so either may be the nearer.", "The magnetic cell is twice as large as the crystal's primitive cell. That folds the bands, so the next band can be the same one, brought from another wavevector."], "on_the_method": {"known_error": "We have no test on magnets or on bands as narrow as its electrons' and holes', whose masses depend strongly on the functional and the U, and whose real carriers often hop as small polarons."}}, "run_times": {"this_property": ["r²SCAN+U single point with band energies, 6 runs (22 atoms, 160 k-points, spin-polarised): from 30 s (bands at 1 k-point) to 78 s (bands at 320 k-points) on 16 vCPUs (AMD EPYC), summing to 5.2 min.", "BoltzTraP2, band interpolation and Boltzmann transport (22 atoms, 16 bands, 617 irreducible k-points): 13 s on 4 vCPUs (AMD EPYC).", "Together these used 84 vCPU-minutes."]}}